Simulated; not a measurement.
{"step": "SiH2Cl2* → SiHCl2* + H*", "face": "HfSi(210)", "about": "Part of a network of reactions for the thermal atomic layer deposition of HfSi on itself. The slab was cut from the crystal at rev-vdW-DF2's lattice (a = 6.878, b = 3.778, c = 5.234 Å), and is 6.0 Å thick, with its lowest 42% of atoms held and Si outermost. In rev-vdW-DF2 it had the lowest surface energy of 39 endings of 9 low-index faces that aren't polar, each in its smallest cell, at chemical potentials midway between those of the film's equilibria with its two neighbouring solids. In rev-vdW-DF2's tests of this slab with Cl, CO and an adatom, a finer k-mesh than the energies' moved an energy of adsorption by up to 0.004 eV (0.2%), a wider cell (where the site was the same) by 0.009 eV (0.5%), and more held layers by 0.07 eV (4.1%), where the percentages are of those energies' mean size.", "method": "Plane-wave PAW DFT in our DFT code. rev-vdW-DF2 made the structures and vibrations, from starts that learned potentials proposed, and r²SCAN+rVV10, optB88-vdW and RPBE are single points on those structures. optB88-vdW is close kin to rev-vdW-DF2, so their agreement shows little, and RPBE has no dispersion, so it binds large fragments too weakly. A star marks what is adsorbed. Each fragment is alone in its cell on a clean face, where a film that grows is crowded and rough. Energies are electronic, with no zero-point energy unless they say so. The slab is Hf24Si24, with its lowest 20 atoms held, in a cell of 1.07 nm² by 22.5 Å, with a dipole correction. Its k-mesh is 2×2 shifted for structures and 3×3 for energies, which are extrapolated from a Gaussian smearing of 0.2 eV. Each energy had a search for lower electronic states. rev-vdW-DF2's also tested for a magnet, and the other methods have spin only where it found one. Wavenumbers are with the slab held still, so by the reduced mass the stretch of a bond to one of its atoms is too low, by up to about half where that atom is much the lighter. Reactants and products are each at their lowest found, and apart, from runs that aren't among those timed here. For a metal complex that any cycle doses, a whole silane, H2, O2, O3 and N2O, that is only among the forms in which it lands from the gas. Free molecules and solids were relaxed in rev-vdW-DF2 too, in cells and meshes of their own, and each method has one cutoff for them and the slab. Atoms count as bonded within 1.22 times the sum of their covalent radii plus 0.1 Å, and hollows of different stacking aren't told apart.", "search": "The learned potential PET-MAD began 18 scans and 40 guesses with the bonds half made, and refined the lowest, which it also tried at 24 other places. Another learned potential climbed from 32 copies of the lowest tops. DFT tried 4 of the lowest paths, and a lower one may exist. Moves between sites and conformers are taken to be faster than the step. One calculator jumped between all these structures, which is the likely cause of any warning on its trajectory's energy.", "known_errors": ["Against 15 barriers of small molecules on Ru, Rh, Ir and NiAl, derived from measurements (three are those of functionals that match molecular beams, one of them RPBE), the mean absolute error was 0.41 eV (46% of the mean size) in rev-vdW-DF2, 0.50 (55%) in r²SCAN+rVV10, 0.35 (39%) in optB88-vdW and 0.16 (18%) in RPBE. On average rev-vdW-DF2 put the 7 from the gas 0.56 eV (77%) too low, the 5 splittings on the surface 0.29 eV (31%) too low and the 3 recombinations 0.28 eV (22%) too high. In rev-vdW-DF2, 29 differences between them of over 0.2 eV (0.87 on average) were 58% off, and 86% had the right sign. So rev-vdW-DF2 missed our pass mark (0.2 eV and 25%, with differences under 50% off and 85% right in sign). RPBE met it. Trends between faces are barely tested. No measured case had a halogen, a precursor or a large ligand, or was on Mo or a silicide.", "A random 162 steps were searched again on PET-MAD alone, about three times as hard and from another seed. In rev-vdW-DF2 its top was over 0.1 eV lower (about 14% of a typical barrier) in 24, and that much higher in 11. Only 10 of the lower ones were converged saddles that lead to the products, and those were at most 0.5 eV lower.", "As a test of the program alone, VASP made r²SCAN+rVV10 single points on the same structures for 1099 steps of smaller fragments without spin. Its barriers differed from our DFT code's by a mean 0.004 eV (0.6% of their mean size), and by at most 0.03."], "outcome": "The top is a saddle that was converged on DFT's forces, with a negative curvature along its mode. DFT relaxations from its two sides gave the structures before and after it. Those could stop at 0.05 eV/Å, so either may be a shelf and no true minimum.", "top_above_the_reactants_eV": {"rev-vdW-DF2": 0.2, "r²SCAN+rVV10": 0.21, "optB88-vdW": 0.22, "RPBE": 0.23, "range": "0.03 eV, 14% of their mean size (0.02 eV without RPBE)"}, "top_above_the_free_molecule_eV": {"rev-vdW-DF2": -1.54, "r²SCAN+rVV10": -1.55, "optB88-vdW": -1.48, "RPBE": -0.42, "range": "1.13 eV, 91% of their mean size (0.07 eV without RPBE)", "signs": "agree"}, "reaction_energy_eV": {"rev-vdW-DF2": -0.18, "r²SCAN+rVV10": -0.14, "optB88-vdW": -0.2, "RPBE": -0.15, "range": "0.06 eV, 36% of their mean size (0.06 eV without RPBE)", "signs": "agree"}, "rates": {"about": "By transition-state theory, at kT/h over the highest in free energy of the top and the two sides, with no tunnelling, diffusion or count of equivalent paths. Where two fragments meet, a constant is per site, and is to be multiplied by both coverages. The adsorbate's atoms vibrate harmonically on a rigid slab, with imaginary modes and those under 50 cm⁻¹ raised to that, which understates the entropy of what is loosely bound.", "°C": [200, 300, 400], "forward": {"rev-vdW-DF2_zero_point_change_to_the_top_eV": -0.08, "rev-vdW-DF2_prefactor_over_the_top_at_300_°C_per_s": "6.6e+12", "log10_rate_constant_per_s": {"rev-vdW-DF2": [11.5, 11.8, 12.0], "r²SCAN+rVV10": [11.4, 11.7, 11.9], "optB88-vdW": [11.3, 11.6, 11.8], "RPBE": [11.2, 11.6, 11.8], "range": [0.3, 0.2, 0.2], "range_without_RPBE": [0.2, 0.2, 0.2]}}, "backward": {"rev-vdW-DF2_zero_point_change_to_the_top_eV": -0.04, "rev-vdW-DF2_prefactor_over_the_top_at_300_°C_per_s": "6.3e+12", "log10_rate_constant_per_s": {"rev-vdW-DF2": [9.1, 9.8, 10.2], "r²SCAN+rVV10": [9.4, 10.1, 10.5], "optB88-vdW": [8.7, 9.5, 10.0], "RPBE": [9.2, 9.9, 10.3], "range": [0.7, 0.6, 0.5], "range_without_RPBE": [0.7, 0.6, 0.5]}}, "from_the_gas": {"about": "Of an ideal gas that is trapped at every collision, and then either leaves or takes this step, on 15 sites a nm².", "collisions_per_site_and_s_at_10_Pa": [8000.0, 7300.0, 6700.0], "log10_chance_per_collision": {"rev-vdW-DF2": [0.0, 0.0, 0.0], "r²SCAN+rVV10": [0.0, 0.0, 0.0], "optB88-vdW": [0.0, 0.0, 0.0], "RPBE": [-0.1, -0.3, -0.6], "range": [0.1, 0.3, 0.6], "range_without_RPBE": [0.0, 0.0, 0.0]}}}, "in_rev-vdW-DF2": {"apart": {"SiH2Cl2*": "Cl to 1 Hf (×2); Si to 2 Hf; H to 1 Hf", "SiHCl2*": "Cl to 1 Hf (×2); Si to 1 Hf", "H*": "H to 2 Hf"}, "along_the_path": {"before": {"eV_against_the_top_on_the_structures_mesh": -0.16, "parting_Si2–H4_Å": 1.64, "bonded": "Cl to 1 Hf (×2); Si to 2 Hf; H to 1 Hf"}, "top": {"eV_against_the_top_on_the_structures_mesh": 0.0, "parting_Si2–H4_Å": 1.95, "bonded": "Cl to 1 Hf (×2); Si to 2 Hf; H to 1 Hf and 1 Si"}, "after": {"eV_against_the_top_on_the_structures_mesh": -0.05, "parting_Si2–H4_Å": 2.25, "bonded": "Cl to 1 Hf (×2); Si to 2 Hf; H to 2 Hf and 1 Si"}}, "at_the_top": {"bonds_to_the_slab_Å": {"Cl1–Hf(s)": [2.64], "Si2–Hf(s)": [2.62, 3.27], "H4–Si(s)": [1.87], "H4–Hf(s)": [1.98], "Cl5–Hf(s)": [2.73]}, "own_bonds_Å": {"Cl1–Si2": 2.29, "Si2–H3": 1.5, "Si2–Cl5": 2.28}, "bader_charge_e": -1.08, "bader_charges_e": {"Cl1": -0.7, "Si2": 1.41, "H3": -0.62, "H4": -0.45, "Cl5": -0.71}, "work_function_eV": {"clean": 4.4, "with_it": 4.59}, "d_band_centre_of_the_bonded_atoms_when_clean_eV": 1.4, "largest_move_of_a_slab_atom_Å": 0.17, "wavenumbers_cm-1": "352i 70 85 113 144 159 189 251 292 332 586 672 735 1327 2094", "structure_Å": "Cl1 0.00 0.00 2.30; Si2 1.98 -0.96 1.65; H3 2.66 -0.59 2.94; H4 3.34 -1.97 0.71; Cl5 1.51 -3.13 2.19; Hf(s) -0.21 0.50 -0.28; Hf(s) 2.77 -0.87 -0.84; Si(s) 4.63 -3.07 -0.08; Hf(s) 2.10 -4.13 -0.28"}}, "doubts": ["Some of these results are doubtful; see the notes after them."], "notes_on_the_results": {"doubts": ["On PET-MAD the molecule broke as it landed in 44 of 112 tries, so it probably also has a faster way to split than this one."]}, "run_times": ["a search for a fragment's poses with the learned potential PET-MAD (53 atoms): 440 s on 16 vCPUs (AMD EPYC).", "a search for a step's saddles with the learned potential PET-MAD (53 atoms): 291 s on 16 vCPUs (AMD EPYC).", "rev-vdW-DF2 search for a saddle and its ends in our DFT code, with the learned potential PET-MAD choosing the steps, 2 runs (53 atoms): 349 to 501 s each on 16 vCPUs (Intel Xeon).", "rev-vdW-DF2 relaxation of a slab in our DFT code (48 atoms): 69 s on 16 vCPUs (Intel Xeon).", "rev-vdW-DF2 single point on a slab in our DFT code, with a search for lower electronic states, 3 runs (48 to 53 atoms): 25 to 301 s each on 16 vCPUs (Intel Xeon).", "r²SCAN+rVV10 single point on a slab in our DFT code, with a search for lower electronic states, 2 runs (48 to 53 atoms): 90 to 152 s each on 16 vCPUs (AMD EPYC).", "optB88-vdW single point on a slab in our DFT code, with a search for lower electronic states, 2 runs (48 to 53 atoms): 50 to 111 s each on 16 vCPUs (AMD EPYC, Intel Xeon).", "RPBE single point on a slab in our DFT code, with a search for lower electronic states, 2 runs (48 to 53 atoms): 24 to 29 s each on 16 vCPUs (AMD EPYC).", "searches for saddles and their ends with a learned potential, and not DFT (53 atoms): 15 s on one shared H100.", "rev-vdW-DF2 force constants of an adsorbate by finite differences in our DFT code (53 atoms): 480 s on 16 vCPUs (Intel Xeon)."]}